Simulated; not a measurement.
{"material": "Sr₀.₅Pb₀.₅Sn₀.₇₅Ti₀.₂₅O₃/KNbO₃ on Sr₀.₅Pb₀.₅Sn₀.₇₅Ti₀.₂₅O₃(001)", "family": "junctions of perovskite oxides", "design": {"substrate": "Sr0.5Pb0.5Sn0.75Ti0.25O3", "face": "001", "first": "Sr0.5Pb0.5Sn0.75Ti0.25O3", "second": "KNbO3"}, "junction": "Sr₀.₅Pb₀.₅Sn₀.₇₅Ti₀.₂₅O₃/KNbO₃ on Sr₀.₅Pb₀.₅Sn₀.₇₅Ti₀.₂₅O₃(001)", "structure": "perovskite", "substrate": "Sr₀.₅Pb₀.₅Sn₀.₇₅Ti₀.₂₅O₃", "face": "(001)", "method": {"program": "dft", "version": "0.2.0 for most permittivities and relaxations of superlattices", "settings": "PAW at 520 eV. Each layer is relaxed in r²SCAN as a strained bulk crystal. Its band edges are those of a dielectric-dependent hybrid, which is PBE0 with its share of exact exchange set once to the inverse of the layer's electronic permittivity in r²SCAN. r²SCAN adds the shifts from a finer k-mesh and from spin–orbit coupling. The potentials at the atoms of an r²SCAN superlattice line up the two layers, whose middles are held while the interfaces relax, and the barriers are the mean of its two interfaces'."}, "check_against_measurements": {"summary": "The barrier for holes was compared with five measured junctions (Schafranek et al., 2011; Treske et al., 2015; Baniecki et al., 2017; Kim et al., 2019; Hoffmann et al., 2026), which are too few for a verdict. Two of the five are photoemission values that their authors think 0.3 and 0.4 eV too small, and two more junctions were left out since laboratories disagree. Its mean error was 0.58 eV in a value, more than the measured values' mean size of 0.34 eV, and 0.43 eV in a change between two junctions, which beats predicting no change (0.73 eV) only through one of the five. Two barriers calculated as 1.1 eV were measured as 0.16 and 0.30 eV, and one calculated as −0.54 eV as 0.15 eV. HSE06, which hadn't been chosen beforehand, did better on the same five, with 0.37 eV in a value and 0.16 eV in a change. The barrier for electrons did worse than predicting no change, with a mean error of 1.2 eV on six junctions, whose values were derived from valence offsets and gaps, or from tunnelling fits that their authors call underestimates (Kim et al., 2017 and 2019; Cho et al., 2021). Alloys and the gaps are unchecked.", "properties": {"barrier for holes": {"bar": "missed, with too few cases, an error in a change of 0.43 eV, against a bar of 0.35 and 0.73 for predicting no change, and an error in a value of 0.58 eV, against a bar of 0.17", "least_change_taken_as_resolved": "0.75 eV"}}, "failed": {"barrier for electrons": "an error in a change of 0.83 eV, against a bar of 0.13 and 0.27 for predicting no change"}}, "warnings": "An alloy is one small ordered cell, the interfaces are undoped, and the atoms don't vibrate. Whether a layer could be grown, or would relax its strain, separate or take another structure, is untested. Each bulk layer keeps a centre of inversion, so a ferroelectric is calculated unpolarised. The superlattice's free planes can polarise. In five junctions with a titanate, barring their moves in the plane changed the r²SCAN line-up by up to 0.05 eV. Relaxed in the DFT code's r²SCAN, eleven alloys' lattice constants lay from 0.1% below to 0.8% above the interpolated ones, so an alloy's strains can be out by that much. Two B cations in equal amounts are in rock-salt order, whose gap may be far from a random alloy's. The layers share an AO plane at one interface and a BO₂ plane at the other, and the barriers are the mean of the two. Those planes leave no charge even where the cations' valences differ, so any electron gas is left out.", "definitions": "The barrier for electrons is the second layer's conduction edge less the first's, and that for holes is the first's valence edge less the second's. Of the four methods, the last is the result, and the only one that the check against measurements speaks of. The substrate only sets the lattice in the plane. Strain is positive under tension, against a lattice that in an alloy is interpolated linearly between calculated ones.", "barriers_from_the_first_layer_into_the_second_eV": {"r²SCAN": {"electrons": -1.555, "holes": 0.569}, "HSE06": {"electrons": -1.76, "holes": 0.761}, "dielectric-dependent hybrid": {"electrons": -1.777, "holes": 0.583}, "that hybrid with spin–orbit coupling": {"electrons": -1.715, "holes": 0.588}}, "calculated_alignment": "staggered (type II)", "layers": [{"material": "Sr₀.₅Pb₀.₅Sn₀.₇₅Ti₀.₂₅O₃", "is_an_ordered_model_of_an_alloy": true, "strains_along_the_cell_vectors_in_the_plane_percent": [0.0, 0.0], "principal_strains_in_the_plane_percent": [0.0, 0.0], "strain_along_the_growth_percent": 0.01, "mean_bonds_A": {"Sn–O": 2.058, "Ti–O": 1.979}, "mean_B_O_B_angles_degrees": {"in the plane": 162.2, "across the plane": 162.3}, "electronic_permittivity_r2scan": 5.04, "share_of_exact_exchange": 0.198, "orbitals_of_the_edges_r2scan": {"valence": {"O 2s": 0.005, "O 2p": 0.709, "Sn 5p": 0.009, "Pb 6s": 0.274}, "conduction": {"O 2s": 0.05, "O 2p": 0.061, "Sn 5s": 0.009, "Sn 5p": 0.05, "Ti 3d": 0.69, "Sr 5s": 0.013, "Pb 6p": 0.125}}, "gap_eV": {"r²SCAN": 2.888, "HSE06": 3.778, "dielectric-dependent hybrid": 4.072, "that hybrid with spin–orbit coupling": 3.965}, "structure_before_relaxing_A": {"symbols": ["O", "O", "O", "O", "O", "O", "O", "O", "O", "O", "O", "O", "Sn", "Sn", "Sn", "Ti", "Sr", "Pb", "Sr", "Pb"], "cell": [[5.692, 0.0, 0.0], [0.0, 5.692, 0.0], [0.0, 0.0, 8.049]], "positions": [[1.2807, 1.5653, -0.201243], [4.1267, 1.2807, 0.201243], [1.5653, 4.4113, -0.201243], [4.4113, 4.1267, 0.201243], [0.284575, 0.0, 2.01225], [2.561425, 2.846, 2.01225], [1.2807, 1.5653, 4.225743], [4.1267, 1.2807, 3.823257], [1.5653, 4.4113, 4.225743], [4.4113, 4.1267, 3.823257], [-0.284575, 0.0, 6.03675], [3.130575, 2.846, 6.03675], [0.0, 0.0, 0.0], [2.846, 2.846, 0.0], [0.0, 0.0, 4.0245], [2.846, 2.846, 4.0245], [2.846, 0.0, 2.01225], [0.0, 2.846, 2.01225], [2.846, 0.0, 6.03675], [0.0, 2.846, 6.03675]]}, "structure_after_relaxing_A": {"symbols": ["O", "O", "O", "O", "O", "O", "O", "O", "O", "O", "O", "O", "Sn", "Sn", "Sn", "Ti", "Sr", "Pb", "Sr", "Pb"], "cell": [[5.692, 0.0, 0.0], [0.0, 5.692, 0.0], [0.01639, -0.03165, 8.049689]], "positions": [[1.241315, 1.590241, 7.757503], [4.030856, 1.187389, 0.199928], [1.677535, 4.472961, 7.849762], [4.467075, 4.070109, 0.292186], [0.338354, 0.058288, 2.017571], [2.564671, 2.833311, 2.067726], [1.428339, 1.474329, 4.268981], [4.171215, 1.368018, 3.834162], [1.537175, 4.292333, 4.215528], [4.280051, 4.186021, 3.780709], [5.370036, -0.089938, 6.032119], [3.143719, 2.827039, 5.981963], [0.0, 0.0, 0.0], [2.846, 2.846, 0.0], [0.008195, -0.015825, 4.024845], [2.854195, 2.830175, 4.024845], [2.867104, -0.092466, 2.059047], [-0.023671, 2.784118, 2.07216], [2.841286, 0.060816, 5.990643], [0.040061, 2.876232, 5.977529]]}}, {"material": "KNbO₃", "is_an_ordered_model_of_an_alloy": false, "strains_along_the_cell_vectors_in_the_plane_percent": [0.71, 0.71], "principal_strains_in_the_plane_percent": [0.71, 0.71], "strain_along_the_growth_percent": -0.25, "mean_bonds_A": {"Nb–O": 2.006}, "mean_B_O_B_angles_degrees": {"in the plane": 180.0, "across the plane": 180.0}, "electronic_permittivity_r2scan": 5.77, "share_of_exact_exchange": 0.173, "orbitals_of_the_edges_r2scan": {"valence": {"O 2p": 1.0}, "conduction": {"Nb 4d": 1.0}}, "gap_eV": {"r²SCAN": 1.903, "HSE06": 2.778, "dielectric-dependent hybrid": 2.878, "that hybrid with spin–orbit coupling": 2.838}, "structure_before_relaxing_A": {"symbols": ["O", "O", "O", "O", "O", "O", "O", "O", "O", "O", "O", "O", "Nb", "Nb", "Nb", "Nb", "K", "K", "K", "K"], "cell": [[5.692, 0.0, 0.0], [0.0, 5.692, 0.0], [0.0, 0.0, 7.958255]], "positions": [[1.2807, 1.5653, -0.198985], [4.1267, 1.2807, 0.198985], [1.5653, 4.4113, -0.198985], [4.4113, 4.1267, 0.198985], [0.28456, 0.0, 1.989564], [2.56144, 2.846, 1.989564], [1.2807, 1.5653, 4.178112], [4.1267, 1.2807, 3.780143], [1.5653, 4.4113, 4.178112], [4.4113, 4.1267, 3.780143], [-0.28456, 0.0, 5.968691], [3.13056, 2.846, 5.968691], [0.0, 0.0, 0.0], [2.846, 2.846, 0.0], [0.0, 0.0, 3.979127], [2.846, 2.846, 3.979127], [2.846, 0.0, 1.989564], [0.0, 2.846, 1.989564], [2.846, 0.0, 5.968691], [0.0, 2.846, 5.968691]]}, "structure_after_relaxing_A": {"symbols": ["O", "O", "O", "O", "O", "O", "O", "O", "O", "O", "O", "O", "Nb", "Nb", "Nb", "Nb", "K", "K", "K", "K"], "cell": [[5.692, 0.0, 0.0], [0.0, 5.692, 0.0], [0.0, 0.0, 7.971987]], "positions": [[1.423167, 1.422939, 7.971778], [4.269167, 1.423061, 0.000209], [1.422833, 4.268939, 7.971778], [4.268833, 4.269061, 0.000209], [-0.000266, -9e-05, 1.992997], [2.846266, 2.84591, 1.992997], [1.423167, 1.422939, 3.986202], [4.269167, 1.423061, 3.985785], [1.422833, 4.268939, 3.986202], [4.268833, 4.269061, 3.985785], [5.692266, 9e-05, 5.97899], [2.845734, 2.84609, 5.97899], [0.0, 0.0, 0.0], [2.846, 2.846, 0.0], [0.0, 0.0, 3.985994], [2.846, 2.846, 3.985994], [2.845616, -0.000465, 1.992997], [0.000384, 2.845535, 1.992997], [2.846384, 0.000465, 5.97899], [-0.000384, 2.846465, 5.97899]]}}], "superlattice": {"thicknesses_A": {"KNbO₃": 21.9, "Sr₀.₅Pb₀.₅Sn₀.₇₅Ti₀.₂₅O₃": 26.2}, "atoms_held": [1, 3, 6, 8, 11, 14, 17, 20, 23, 26, 29, 31, 34, 36, 39, 42, 45, 48, 51, 53, 56, 59, 63, 66, 70, 73, 76, 79, 82, 85, 89, 92, 95, 98, 102, 105, 108, 111, 115, 118], "structure_before_relaxing_A": {"symbols": ["O", "O", "O", "O", "O", "O", "O", "O", "O", "O", "O", "O", "O", "O", "O", "O", "O", "O", "O", "O", "O", "O", "O", "O", "O", "O", "O", "O", "O", "O", "O", "O", "O", "Nb", "Nb", "Nb", "Nb", "Nb", "Nb", "Nb", "Nb", "Nb", "Nb", "Nb", "K", "K", "K", "K", "K", "K", "K", "K", "K", "K", "K", "O", "O", "O", "O", "O", "O", "O", "O", "O", "O", "O", "O", "O", "O", "O", "O", "O", "O", "O", "O", "O", "O", "O", "O", "O", "O", "O", "O", "O", "O", "O", "O", "O", "O", "O", "O", "O", "O", "O", "Sn", "Sn", "Sn", "Sn", "Sn", "Sn", "Sn", "Sn", "Sn", "Sn", "Ti", "Ti", "Ti", "Sr", "Sr", "Sr", "Pb", "Pb", "Pb", "Sr", "Sr", "Sr", "Sr", "Pb", "Pb", "Pb"], "cell": [[5.692, 0.0, 0.0], [0.0, 5.692, 0.0], [0.053267, -0.102862, 48.084454]], "positions": [[1.476435, 1.320077, 48.084244], [1.423167, 1.422939, 7.971778], [1.423167, 1.422939, 15.943765], [4.269167, 1.423061, 7.972196], [4.269167, 1.423061, 15.944183], [1.4761, 4.166076, 48.084244], [1.422833, 4.268939, 7.971778], [1.422833, 4.268939, 15.943765], [4.268833, 4.269061, 7.972196], [4.268833, 4.269061, 15.944183], [5.691734, -9e-05, 1.992997], [5.691734, -9e-05, 9.964984], [5.691734, -9e-05, 17.936971], [2.846266, 2.84591, 1.992997], [2.846266, 2.84591, 9.964984], [2.846266, 2.84591, 17.936971], [1.423167, 1.422939, 3.986202], [1.423167, 1.422939, 11.958189], [1.423167, 1.422939, 19.930176], [4.269167, 1.423061, 3.985785], [4.269167, 1.423061, 11.957772], [4.269167, 1.423061, 19.929759], [1.422833, 4.268939, 3.986202], [1.422833, 4.268939, 11.958189], [1.422833, 4.268939, 19.930176], [4.268833, 4.269061, 3.985785], [4.268833, 4.269061, 11.957772], [4.268833, 4.269061, 19.929759], [5.692266, 9e-05, 5.97899], [5.692266, 9e-05, 13.950977], [2.845734, 2.84609, 5.97899], [2.845734, 2.84609, 13.950977], [2.845734, 2.84609, 21.922964], [-0.0, 0.0, -0.0], [5.692, 0.0, 7.971987], [5.692, 0.0, 15.943974], [2.846, 2.846, 7.971987], [2.846, 2.846, 15.943974], [5.692, 0.0, 3.985994], [5.692, 0.0, 11.957981], [5.692, 0.0, 19.929968], [2.846, 2.846, 3.985994], [2.846, 2.846, 11.957981], [2.846, 2.846, 19.929968], [2.845616, -0.000465, 1.992997], [2.845616, -0.000465, 9.964984], [2.845616, -0.000465, 17.936971], [5.692384, 2.845535, 1.992997], [5.692384, 2.845535, 9.964984], [5.692384, 2.845535, 17.936971], [2.846384, 0.000465, 5.97899], [2.846384, 0.000465, 13.950977], [5.691616, 2.846465, 5.97899], [5.691616, 2.846465, 13.950977], [5.691616, 2.846465, 21.922964], [1.229022, 1.613978, 23.6432], [1.245412, 1.582328, 31.692889], [1.261802, 1.550678, 39.742578], [4.034953, 1.179476, 24.135314], [4.051343, 1.147826, 32.185003], [4.067733, 1.116176, 40.234692], [4.030856, 1.187389, 0.199928], [1.665242, 4.496698, 23.735459], [1.681632, 4.465048, 31.785148], [1.698022, 4.433398, 39.834837], [4.471172, 4.062196, 24.227572], [4.487562, 4.030546, 32.277261], [4.503952, 3.998896, 40.32695], [4.467075, 4.070109, 0.292186], [0.342451, 0.050375, 25.952957], [0.358841, 0.018725, 34.002646], [0.375231, -0.012925, 42.052335], [2.568768, 2.825398, 26.003112], [2.585158, 2.793748, 34.052801], [2.601548, 2.762098, 42.10249], [1.432436, 1.466416, 28.204367], [1.448826, 1.434766, 36.254056], [1.465216, 1.403116, 44.303745], [4.175312, 1.360105, 27.769548], [4.191702, 1.328455, 35.819237], [4.208092, 1.296805, 43.868926], [1.541272, 4.28442, 28.150914], [1.557662, 4.25277, 36.200603], [1.574052, 4.22112, 44.250292], [4.284148, 4.178108, 27.716095], [4.300538, 4.146458, 35.765784], [4.316928, 4.114808, 43.815473], [5.357743, 5.625799, 21.917816], [5.374133, 5.594149, 29.967505], [5.390523, 5.562499, 38.017194], [5.406913, 5.530849, 46.066883], [3.147816, 2.819126, 29.917349], [3.164206, 2.787476, 37.967038], [3.180596, 2.755826, 46.016727], [5.696097, -0.007913, 23.935386], [5.712487, -0.039563, 31.985075], [5.728877, -0.071213, 40.034764], [2.850097, 2.838087, 23.935386], [2.866487, 2.806437, 31.985075], [2.882877, 2.774787, 40.034764], [2.846, 2.846, -0.0], [5.704292, -0.023738, 27.960231], [5.720682, -0.055388, 36.00992], [5.737072, -0.087038, 44.059609], [2.858292, 2.822262, 27.960231], [2.874682, 2.790612, 36.00992], [2.891072, 2.758962, 44.059609], [2.871201, 5.591621, 25.994433], [2.887591, 5.559971, 34.044122], [2.903981, 5.528321, 42.093811], [5.672426, 2.776205, 26.007546], [5.688816, 2.744555, 34.057235], [5.705206, 2.712905, 42.106924], [2.828993, 0.084553, 21.87634], [2.845383, 0.052903, 29.926029], [2.861773, 0.021253, 37.975718], [2.878163, -0.010397, 46.025407], [0.044158, 2.868319, 29.912915], [0.060548, 2.836669, 37.962604], [0.076938, 2.805019, 46.012293]]}, "structure_after_relaxing_A": {"symbols": ["O", "O", "O", "O", "O", "O", "O", "O", "O", "O", "O", "O", "O", "O", "O", "O", "O", "O", "O", "O", "O", "O", "O", "O", "O", "O", "O", "O", "O", "O", "O", "O", "O", "Nb", "Nb", "Nb", "Nb", "Nb", "Nb", "Nb", "Nb", "Nb", "Nb", "Nb", "K", "K", "K", "K", "K", "K", "K", "K", "K", "K", "K", "O", "O", "O", "O", "O", "O", "O", "O", "O", "O", "O", "O", "O", "O", "O", "O", "O", "O", "O", "O", "O", "O", "O", "O", "O", "O", "O", "O", "O", "O", "O", "O", "O", "O", "O", "O", "O", "O", "O", "Sn", "Sn", "Sn", "Sn", "Sn", "Sn", "Sn", "Sn", "Sn", "Sn", "Ti", "Ti", "Ti", "Sr", "Sr", "Sr", "Pb", "Pb", "Pb", "Sr", "Sr", "Sr", "Sr", "Pb", "Pb", "Pb"], "cell": [[5.692, 0.0, 0.0], [0.0, 5.692, 0.0], [0.053267, -0.102862, 48.084454]], "positions": [[1.459901, 1.277846, 47.898514], [1.423167, 1.422939, 7.971778], [1.387591, 1.414099, 15.934858], [4.269167, 1.423061, 7.972196], [4.236494, 1.432881, 15.946835], [1.471311, 4.227472, 47.930726], [1.422833, 4.268939, 7.971778], [1.388654, 4.279536, 15.934909], [4.268833, 4.269061, 7.972196], [4.23687, 4.259747, 15.947584], [5.722758, 0.019459, 1.980031], [5.691734, -9e-05, 9.964984], [5.681418, -4.2e-05, 17.93145], [2.770802, 2.835559, 2.039003], [2.846266, 2.84591, 9.964984], [2.791423, 2.844751, 17.922511], [1.379475, 1.412106, 4.017663], [1.423167, 1.422939, 11.958189], [1.428178, 1.385132, 19.976585], [4.236406, 1.429905, 3.984846], [4.269167, 1.423061, 11.957772], [4.236117, 1.424192, 19.88583], [1.37887, 4.286352, 4.007431], [1.422833, 4.268939, 11.958189], [1.409213, 4.288743, 19.963236], [4.235716, 4.266949, 3.976263], [4.268833, 4.269061, 11.957772], [4.209893, 4.2966, 19.891655], [5.666017, -0.000502, 5.987429], [5.692266, 9e-05, 13.950977], [2.834084, 2.849228, 5.988663], [2.845734, 2.84609, 13.950977], [2.916202, 2.833343, 21.857073], [-0.015442, 0.016483, 0.032148], [5.692, 0.0, 7.971987], [5.837643, 0.000502, 15.93273], [2.846, 2.846, 7.971987], [2.989953, 2.846716, 15.941153], [5.831427, 0.004747, 4.014184], [5.692, 0.0, 11.957981], [5.817801, 0.003598, 19.914527], [2.985517, 2.847937, 3.966566], [2.846, 2.846, 11.957981], [2.983921, 2.854557, 19.920638], [2.877987, 0.001421, 1.993441], [2.845616, -0.000465, 9.964984], [2.91009, 0.004269, 17.906711], [5.719533, 2.855531, 1.98223], [5.692384, 2.845535, 9.964984], [5.762287, 2.847417, 17.926322], [2.880284, 0.000785, 5.994999], [2.846384, 0.000465, 13.950977], [5.721039, 2.847928, 5.996017], [5.691616, 2.846465, 13.950977], [5.731174, 2.871208, 21.94306], [1.248069, 1.598153, 23.855313], [1.245412, 1.582328, 31.692889], [1.284341, 1.53063, 39.726972], [4.033709, 1.161484, 24.001289], [4.051343, 1.147826, 32.185003], [4.086764, 1.133107, 40.250154], [4.280241, 1.386969, -0.032274], [1.696328, 4.515228, 23.812045], [1.681632, 4.465048, 31.785148], [1.69319, 4.425114, 39.834833], [4.452146, 4.088052, 24.109384], [4.487562, 4.030546, 32.277261], [4.487805, 4.014231, 40.328661], [4.306714, 4.287141, 0.009037], [0.248559, 0.096936, 25.9632], [0.358841, 0.018725, 34.002646], [0.37331, -0.057706, 42.047605], [2.592041, 2.817679, 26.010126], [2.585158, 2.793748, 34.052801], [2.681667, 2.761602, 42.106139], [1.396442, 1.469843, 28.175212], [1.448826, 1.434766, 36.254056], [1.501046, 1.393309, 44.263958], [4.153974, 1.373493, 27.809718], [4.191702, 1.328455, 35.819237], [4.228035, 1.276861, 43.919458], [1.490939, 4.266876, 28.13285], [1.557662, 4.25277, 36.200603], [1.636644, 4.247285, 44.205735], [4.211481, 4.226368, 27.77141], [4.300538, 4.146458, 35.765784], [4.401724, 4.067446, 43.870012], [5.551859, 5.674745, 21.845572], [5.374778, 5.629637, 29.976434], [5.390523, 5.562499, 38.017194], [5.550799, 5.505275, 46.0712], [3.086392, 2.818252, 29.919441], [3.164206, 2.787476, 37.967038], [3.137483, 2.791244, 46.012376], [5.714896, -0.02237, 23.929301], [5.712487, -0.039563, 31.985075], [5.7345, -0.066649, 40.032953], [2.860987, 2.83592, 23.962153], [2.866487, 2.806437, 31.985075], [2.874538, 2.773055, 40.025405], [2.828249, 2.85578, -0.011442], [5.68574, -0.032068, 27.973541], [5.720682, -0.055388, 36.00992], [5.759393, -0.081816, 44.051826], [2.917551, 2.844291, 27.985602], [2.874682, 2.790612, 36.00992], [2.816068, 2.735229, 44.043421], [2.863543, 5.629712, 25.977202], [2.887591, 5.559971, 34.044122], [2.91018, 5.524131, 42.10476], [5.835946, 2.699838, 25.970388], [5.688816, 2.744555, 34.057235], [5.594765, 2.748741, 42.111138], [2.910338, 0.033363, 21.964647], [2.843471, 0.046782, 29.910579], [2.861773, 0.021253, 37.975718], [2.893461, -0.074367, 46.06253], [0.118697, 2.831301, 29.887431], [0.060548, 2.836669, 37.962604], [-0.107776, 2.857451, 46.018889]]}}, "run_times": ["r²SCAN relaxation of a strained layer in the DFT code, 4 runs (20 atoms): 20 to 77 s each on 16 vCPUs (AMD EPYC, Intel Xeon).", "r²SCAN bands and permittivity of a strained layer in the DFT code, 2 runs (20 atoms): 79 to 100 s each on 16 vCPUs (AMD EPYC, Intel Xeon).", "r²SCAN, HSE06, dielectric-dependent hybrid and spin–orbit levels of a strained layer in the DFT code, 2 runs (20 atoms): 133 to 204 s each on 16 vCPUs (AMD EPYC, Intel Xeon).", "r²SCAN relaxation of the superlattice (120 atoms): 431 s on 16 vCPUs (Intel Xeon)."]}